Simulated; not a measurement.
{"guest": "Ni", "face": "IrSi(011)", "about": "Ni in place of Ir, from the face inwards. That bears on whether it gathers at the face of a growing film of IrSi, or is buried in it. The face was cut from the crystal with a = 5.56, b = 3.29, c = 6.27 Å, with Si outermost.", "method": "Plane-wave PAW DFT in VASP 6.6.1, with its usual datasets at 450 eV. rev-vdW-DF2 made the structures, from the proposals of the learned potential PET-MAD. RPBE, BEEF-vdW and r²SCAN+rVV10 are single points on those, with all lengths scaled to each one's own lattice. The face is an ideal one, in a small cell with no other defect, and energies are electronic unless they say otherwise. The slab is Ir32Si32, 10.3 Å thick with its lowest 20 atoms held, in a cell of 0.79 nm² by 24.1 Å. Its k-mesh is 3×3 for structures and 4×4 shifted for energies, which are extrapolated from a Gaussian smearing of 0.2 eV, and have a dipole correction. The slab's runs have no spin, and each state was tested for a magnet from one start in rev-vdW-DF2. Against rev-vdW-DF2's, lengths are +0.6% in RPBE, +0.3% in BEEF-vdW, -0.5% in r²SCAN+rVV10. The guest is counted from ferromagnetic solid Ni, and the atom that it replaces from solid Ir, which needn't be in equilibrium with this compound.", "search": "One Ir atom was replaced in each of 3 of its planes. At each site, PET-MAD relaxed 32 starts up to 1.5 Å off the site, and DFT the lowest one or two that stayed within 2.4 Å of it and left the other atoms on theirs. Any structure in which whole planes of the film had slid was set aside, even if lower, since these values are for the unfaulted film. The guest may be lower between the atoms, on top of the face, or where a neighbour has filled the site, none of which is sought here, and nor is any barrier.", "known_errors": ["Our check against measurements, mostly quoted ones, had only lone atoms in pure metals, with no halogen and only two on a lattice site. It added the interstitials' zero-point energies. For the deepest H's energy against the enthalpy of solution in the bulk, in 14 cases (H), rev-vdW-DF2 was off by a mean 0.11 eV (24% of their mean size), and by 21% in the changes between them, which met our mark. The first figure is 42% in RPBE, 52% in BEEF-vdW and 23% in r²SCAN+rVV10. For the face's state against the deepest, beside the enthalpy of segregation, in 15 cases (C, S, Si and H), rev-vdW-DF2 was off by a mean 0.29 eV (23% of their mean size), and by 56% in the changes between them, which missed our mark. The first figure is 25% in RPBE, 25% in BEEF-vdW and 30% in r²SCAN+rVV10. Those on a lattice site were off by 0.70 eV (50%) and 0.75 eV (79%), against measurements that we had marked beforehand as weak.", "In random samples, the differences between a case's states and tops moved by a mean 0.01 eV (1% of their mean size) and at most 0.10 eV, in 174 cases, with two more k-points each way in rev-vdW-DF2. Lone atoms' formation energies then moved by a mean 0.01 eV (1% of their mean size) and at most 0.14 eV, in 171 cases. The Bader charges' grid wasn't tested.", "Our DFT code, a second code with its own datasets, differed on the energies between states and tops by a mean 0.02 eV (1% of their mean size) and at most 0.14 eV, in 122 cases, and in r²SCAN+rVV10 by a mean 0.02 eV (1% of their mean size) and at most 0.15 eV, in 122 cases. It didn't repeat the formation energies.", "On lattice sites, a larger slab moved those differences in rev-vdW-DF2 by a mean 0.11 eV (13% of their mean size) and at most 0.53 eV, in 18 cases, and the formation energies by a mean 0.09 eV (5% of their mean size) and at most 0.59 eV, in 20 cases.", "Between the atoms, a larger slab moved those differences in rev-vdW-DF2 by a mean 0.08 eV (4% of their mean size) and at most 0.37 eV, in 9 cases, and the formation energies by a mean 0.05 eV (4% of their mean size) and at most 0.20 eV, in 9 cases.", "With three times the starts, on the same potential, 1 of 119 states and 1 of 15 tops were new or over 0.05 eV lower."], "sites": [{"site_under_the_outermost_atoms_Å": 0.6, "the_guest_lies": "in the site", "formation_energy_eV": {"rev-vdW-DF2": -0.04, "RPBE": 0.08, "BEEF-vdW": 0.06, "r²SCAN+rVV10": 0.11, "range": "0.15 eV, of values near zero", "signs": "differ"}, "energy_over_that_at_3.5_Å_eV": {"rev-vdW-DF2": -0.04, "RPBE": 0.02, "BEEF-vdW": -0.03, "r²SCAN+rVV10": -0.01, "range": "0.06 eV, of values near zero", "signs": "too near zero to tell"}, "in_rev-vdW-DF2": {"move_off_the_site_Å": 0.12, "height_over_the_clean_face's_outermost_atoms_Å": -0.7, "nearest_neighbours_Å": {"Si": [2.31, 2.36, 2.38, 2.4, 2.42], "Ir": [2.71]}, "bader_charge_e": -0.26, "largest_move_of_a_film_atom_Å": 0.11, "it_and_its_neighbours_Å": "Ni 0.00 0.00 -0.70; Si -0.28 -1.11 -2.70; Si 0.93 -2.06 -0.03; Si -0.18 2.23 -1.51; Si 2.21 -0.42 -1.53; Si -2.28 -0.47 -0.02; Ir -1.24 -2.41 -0.89"}}, {"site_under_the_outermost_atoms_Å": 0.8, "the_guest_lies": "in the site", "formation_energy_eV": {"rev-vdW-DF2": -0.05, "RPBE": 0.04, "BEEF-vdW": 0.04, "r²SCAN+rVV10": 0.1, "range": "0.15 eV, of values near zero", "signs": "differ"}, "energy_over_that_at_3.5_Å_eV": {"rev-vdW-DF2": -0.04, "RPBE": -0.01, "BEEF-vdW": -0.05, "r²SCAN+rVV10": -0.02, "range": "0.04 eV, of values near zero", "signs": "too near zero to tell"}, "in_rev-vdW-DF2": {"move_off_the_site_Å": 0.02, "height_over_the_clean_face's_outermost_atoms_Å": -0.84, "nearest_neighbours_Å": {"Si": [2.35, 2.36, 2.37, 2.44, 2.53], "Ir": [2.74, 2.85]}, "bader_charge_e": -0.16, "largest_move_of_a_film_atom_Å": 0.1, "it_and_its_neighbours_Å": "Ni 0.00 0.00 -0.84; Si -2.16 0.49 -0.06; Si 2.22 0.47 -1.50; Si -0.86 2.10 -1.52; Si 0.17 -2.30 -0.03; Si -1.14 -1.28 -2.70; Ir -2.04 -1.80 -0.59; Ir 1.32 2.50 -0.57"}}, {"site_under_the_outermost_atoms_Å": 3.5, "the_guest_lies": "in the site", "formation_energy_eV": {"rev-vdW-DF2": 0.0, "RPBE": 0.05, "BEEF-vdW": 0.09, "r²SCAN+rVV10": 0.12, "range": "0.12 eV, of values near zero", "signs": "too near zero to tell"}, "in_rev-vdW-DF2": {"move_off_the_site_Å": 0.1, "height_over_the_clean_face's_outermost_atoms_Å": -3.48, "nearest_neighbours_Å": {"Si": [2.35, 2.38, 2.4, 2.43, 2.55, 2.6], "Ir": [2.76, 2.76]}, "bader_charge_e": -0.2, "largest_move_of_a_film_atom_Å": 0.13, "it_and_its_neighbours_Å": "Ni 0.00 0.00 -3.48; Si 0.98 0.50 -5.56; Si 2.20 -0.37 -2.64; Si 0.91 -1.99 -4.46; Si -0.12 2.31 -2.72; Si -2.31 -0.38 -4.49; Si -1.02 -1.42 -1.55; Ir -1.34 -2.40 -3.73; Ir 2.02 1.86 -3.76"}}], "run_times": ["rev-vdW-DF2 single points on a crystal at several volumes in VASP, 3 runs (1 to 8 atoms): 356 to 931 s each on 16 vCPUs (AMD EPYC).", "RPBE single points on a crystal at several volumes in VASP, 3 runs (1 to 8 atoms): 35 to 225 s each on 16 vCPUs (AMD EPYC).", "BEEF-vdW single points on a crystal at several volumes in VASP, 3 runs (1 to 8 atoms): 226 to 875 s each on 16 vCPUs (AMD EPYC, Intel Xeon).", "r²SCAN+rVV10 single points on a crystal at several volumes in VASP, 3 runs (1 to 8 atoms): 80 to 589 s each on 16 vCPUs (AMD EPYC).", "a search with the learned potential PET-MAD, 4 runs (64 atoms): 47 to 78 s each on 16 vCPUs (AMD EPYC).", "rev-vdW-DF2 relaxation of a slab in VASP, with the learned potential PET-MAD choosing the steps, 5 runs (64 atoms): 1,187 to 1,704 s each on 16 vCPUs (AMD EPYC, Intel Xeon).", "rev-vdW-DF2 single point on a slab in VASP, with Bader's charges by critic2, 4 runs (64 atoms): 521 to 691 s each on 16 vCPUs (AMD EPYC).", "RPBE, BEEF-vdW and r²SCAN+rVV10 single points on a slab in VASP, 4 runs (64 atoms): 1,729 to 2,813 s each on 16 vCPUs (AMD EPYC, Intel Xeon).", "rev-vdW-DF2 test for spin in VASP, 4 runs (64 atoms): 1,181 to 4,428 s each on 16 vCPUs (AMD EPYC, Intel Xeon)."]}